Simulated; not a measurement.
{"material": "amorphous SiO₂/largely crystalline HfO₂ with an oxide layer of 75% Na and 25% Ti", "family": "dipole layers between amorphous silica and largely crystalline hafnia", "design": {"dopant": "Ti", "codopant": "Na", "share": 75}, "added_cations_1e14_per_cm2": {"Na": 5.44, "Ti": 1.81}, "method": "Learned potentials made this structure. NEP89 quenched the two films, and PET-MAD relaxed them, and then, with every mass set to 25 u, melted the middle of the stack at 5000 K, held it at 3200 K for 4.5 ps, cooled it to 1400 K in 9 ps and then to 100 K, and relaxed it. r²SCAN at 500 eV (PAW, Γ point, dipole correction) then relaxed it for up to 12 steps, towards 0.12 eV/Å. Atoms tagged 0 stayed where the potentials put them, and those tagged 2 moved as one body. The undoped stacks' and crystalline oxides' values were calculated beforehand in the DFT code, with the same PAW files. A threshold shift is the vacuum step of a blank, which is the same stack with a layer of HfO₂, less this stack's.", "check_against_measurements": "This method missed its check: for six elements, differences between mean shifts were 0.32 V off, where 0.25 was allowed and predicting no change gives 0.44. That supports a large change's direction, and not its size. The other quantities are unchecked. No measured shift was compared for Na. Measured with Ti alone, in other stacks: about +0.25 V for 1 nm of its oxide (Maeng et al., Applied Physics Letters 96, 082905, 2010).", "limits": "There is no silicon channel, gate metal or fixed charge, and the layer was put at the interface by hand. The potentials have no explicit long-range electrostatics. PET-MAD's energies favour large dipoles more than r²SCAN's do, so it probably exaggerates differences between layers. The slab's free faces can set its gap. The melt's height is fixed by an assumed volume for each oxide, which the added thickness mostly repeats.", "note": "This is one small glass. Its step scatters from glass to glass by 0.6 to 1.2 V, depending on the layer, so only the mean of many is a prediction. A state's shares are as the DFT code divides it among the atoms, and another division would give other shares.", "zero_of_the_shifts": "The blank only adds HfO₂ to HfO₂, which should shift nothing, yet its vacuum step lies 0.26 ± 0.05 V from that of the stack with no layer, for an unknown cause. So the zero of these shifts is unsure by about that much, and those from the blank were mostly more negative than the measured ones.", "threshold_shift_of_all_cells_V": {"mean": -1.309, "standard_error": 0.075, "cells": 128, "mean_from_the_stack_with_no_layer": -1.045}, "r2SCAN": {"vacuum_step_hafnia_less_silica_eV": 0.015, "slab_gap_eV": 3.602, "highest_filled_state_shares": {"Si": 0.0, "O": 0.93, "Hf": 0.06, "Ti": 0.0, "Na": 0.01}, "lowest_empty_state_shares": {"Si": 0.29, "O": 0.63, "Hf": 0.0, "Ti": 0.05, "Na": 0.03}, "threshold_shift_V": -1.256, "largest_force_left_eV_per_angstrom": 0.079, "dopants": {"Na": {"effective_coordination_number": 4.14, "oxygen_bond_angstrom": 2.37, "share_of_its_oxygens_on_Si": 0.72, "share_of_its_oxygens_on_Hf": 0.4}, "Ti": {"effective_coordination_number": 4.09, "oxygen_bond_angstrom": 1.844, "share_of_its_oxygens_on_Si": 0.67, "share_of_its_oxygens_on_Hf": 0.33}}, "Si_O_Si_bridges": 40, "oxygens_on_one_Si": 17, "O_O_bonds": 0}, "structure_from_the_learned_potentials": {"cell_angstrom": [10.5, 10.5, 28.0], "elements": "Si Si O O O O Si Si O Si Si Si O O Si O O O O O Si Si Si O Si Si O O Si Si O Si O O O O O Si Si O O O O O O O O O O O Si O Si O O O Si O O O Si O O O O O O O O Si Si O O O O O Hf Hf Hf O O O Hf O O O O O Hf O Hf O Hf O O O O Hf O O Hf O Hf Hf Hf O O Hf Hf O Hf O O O O O Hf O O O O O Hf Hf Hf O Hf O Hf O O O O O O Hf O O O O O Hf O Hf Ti O Na O O O O O Na Na Na Na Na Ti O", "tags": "111011101000100000101010100111110001000011100110010010100101111001100101112111111212122221212121122212221112112222121112212121122211112222221121111111111111111", "positions_angstrom": [[0.382, 0.328, 10.848], [8.246, 1.036, 9.04], [1.797, 5.723, 9.347], [2.651, 1.291, 7.027], [0.159, 9.503, 11.647], [9.452, 0.767, 10.078], [4.259, 8.892, 12.132], [8.625, 1.405, 5.918], [10.337, 3.282, 13.329], [2.862, 2.906, 6.958], [1.826, 6.92, 8.31], [10.411, 3.842, 5.868], [3.297, 9.558, 10.996], [6.499, 3.457, 7.191], [7.624, 4.631, 7.235], [4.256, 3.054, 6.036], [7.015, 5.874, 6.411], [8.949, 10.359, 5.495], [5.827, 9.535, 11.872], [7.37, 8.236, 5.369], [9.533, 0.847, 15.804], [3.783, 0.12, 7.065], [2.661, 4.436, 9.695], [3.461, 9.398, 6.033], [6.384, 8.009, 11.456], [7.291, 8.768, 8.576], [8.755, 1.414, 7.561], [8.938, 3.878, 11.003], [1.993, 8.794, 17.962], [7.66, 3.853, 10.055], [10.442, 0.807, 14.487], [4.852, 4.051, 11.58], [2.096, 7.242, 5.164], [6.136, 8.044, 7.685], [7.091, 1.838, 5.431], [2.444, 3.397, 13.068], [9.135, 4.276, 6.781], [0.604, 6.722, 5.652], [6.324, 7.329, 6.222], [3.176, 3.6, 8.416], [1.32, 1.362, 11.83], [8.641, 10.03, 15.998], [6.281, 4.139, 10.835], [7.843, 4.937, 8.799], [9.776, 2.42, 5.286], [7.284, 8.079, 10.063], [1.704, 8.282, 9.157], [1.421, 3.504, 6.451], [3.222, 7.095, 7.487], [7.381, 2.29, 9.591], [3.409, 7.758, 6.009], [8.639, 8.682, 7.616], [9.564, 4.396, 12.463], [4.869, 7.239, 5.5], [3.65, 8.938, 13.579], [10.0, 7.893, 5.387], [8.78, 8.806, 5.968], [1.444, 0.278, 9.574], [7.026, 10.352, 8.823], [7.228, 7.158, 12.515], [2.416, 2.591, 11.698], [5.153, 4.638, 13.065], [1.728, 3.406, 10.482], [5.224, 0.85, 6.84], [3.758, 9.966, 8.526], [8.287, 7.619, 17.203], [3.838, 4.953, 10.678], [0.204, 5.249, 5.031], [0.657, 6.54, 7.269], [2.538, 9.607, 9.57], [5.748, 2.313, 6.319], [8.512, 2.11, 15.938], [3.486, 2.38, 19.124], [3.068, 4.417, 17.681], [7.727, 2.478, 22.964], [8.18, 4.631, 13.39], [4.703, 7.891, 18.886], [4.67, 4.054, 18.872], [1.674, 5.902, 17.196], [0.496, 4.215, 17.356], [0.157, 1.039, 17.073], [2.477, 5.983, 22.957], [9.633, 7.746, 18.775], [10.169, 2.481, 22.906], [3.582, 1.197, 16.941], [7.729, 5.977, 22.959], [2.47, 9.482, 22.961], [10.122, 7.734, 20.95], [8.874, 7.73, 22.536], [6.736, 5.935, 15.325], [6.287, 9.478, 21.436], [0.805, 2.389, 19.3], [8.874, 0.727, 22.538], [2.873, 7.318, 18.223], [7.4, 4.225, 21.147], [5.768, 7.666, 17.272], [5.954, 9.479, 19.243], [3.621, 0.729, 22.537], [4.873, 0.728, 20.952], [7.402, 0.726, 21.15], [7.068, 6.02, 17.438], [4.873, 7.727, 20.95], [3.621, 7.731, 22.534], [3.623, 4.23, 22.538], [9.902, 0.725, 18.905], [6.42, 0.831, 17.53], [3.426, 9.584, 18.71], [1.037, 5.983, 21.43], [7.049, 9.395, 17.028], [5.676, 5.948, 19.204], [6.287, 5.977, 21.435], [7.401, 7.729, 21.148], [4.873, 4.228, 20.953], [10.124, 0.729, 20.951], [8.73, 9.617, 18.8], [10.17, 5.982, 22.904], [2.0, 2.569, 17.605], [5.84, 4.1, 17.233], [0.598, 5.942, 19.317], [2.151, 7.734, 21.142], [2.152, 0.732, 21.145], [2.305, 9.305, 16.434], [6.286, 2.475, 21.437], [7.301, 2.655, 17.462], [1.034, 9.483, 21.431], [5.576, 9.755, 15.712], [4.697, 0.763, 18.705], [10.165, 9.483, 22.906], [1.038, 2.482, 21.433], [2.476, 2.482, 22.962], [4.827, 7.448, 11.494], [8.377, 4.442, 17.271], [8.496, 6.043, 19.142], [6.027, 2.542, 19.311], [4.912, 9.478, 22.904], [8.874, 4.227, 22.534], [4.918, 2.478, 22.91], [4.92, 5.982, 22.91], [7.722, 9.478, 22.969], [2.152, 4.231, 21.147], [1.704, 2.867, 15.617], [9.724, 4.375, 18.882], [10.124, 4.228, 20.948], [3.689, 10.226, 15.387], [1.28, 2.113, 14.095], [10.331, 5.757, 12.264], [9.634, 4.077, 15.396], [4.107, 2.524, 11.39], [0.627, 7.766, 17.422], [8.731, 2.399, 18.883], [2.035, 5.926, 15.373], [0.915, 9.482, 19.154], [1.062, 9.443, 13.729], [9.582, 7.595, 11.433], [3.634, 4.208, 15.019], [1.785, 5.632, 13.214], [5.376, 0.813, 10.364], [6.745, 5.643, 13.62], [2.695, 0.895, 14.134]]}, "structure_after_r2SCAN": {"cell_angstrom": [10.5, 10.5, 28.0], "elements": "Si Si O O O O Si Si O Si Si Si O O Si O O O O O Si Si Si O Si Si O O Si Si O Si O O O O O Si Si O O O O O O O O O O O Si O Si O O O Si O O O Si O O O O O O O O Si Si O O O O O Hf Hf Hf O O O Hf O O O O O Hf O Hf O Hf O O O O Hf O O Hf O Hf Hf Hf O O Hf Hf O Hf O O O O O Hf O O O O O Hf Hf Hf O Hf O Hf O O O O O O Hf O O O O O Hf O Hf Ti O Na O O O O O Na Na Na Na Na Ti O", "tags": "111011101000100000101010100111110001000011100110010010100101111001100101112111111212122221212121122212221112112222121112212121122211112222221121111111111111111", "positions_angstrom": [[0.304, 0.264, 10.777], [8.203, 1.047, 9.025], [1.762, 5.7, 9.317], [2.651, 1.291, 7.027], [0.06, 9.417, 11.531], [9.391, 0.773, 10.06], [4.119, 8.804, 12.09], [8.625, 1.405, 5.918], [10.141, 3.181, 13.268], [2.862, 2.906, 6.958], [1.826, 6.92, 8.31], [10.411, 3.842, 5.868], [3.236, 9.614, 10.982], [6.499, 3.457, 7.191], [7.624, 4.631, 7.235], [4.256, 3.054, 6.036], [7.015, 5.874, 6.411], [8.949, 10.359, 5.495], [5.703, 9.458, 11.936], [7.37, 8.236, 5.369], [9.096, 0.624, 15.684], [3.783, 0.12, 7.065], [2.587, 4.4, 9.692], [3.461, 9.398, 6.033], [6.265, 7.966, 11.425], [7.291, 8.768, 8.576], [8.755, 1.414, 7.561], [8.818, 3.863, 11.004], [1.505, 8.558, 17.849], [7.571, 3.847, 10.033], [10.047, 0.679, 14.384], [4.747, 3.973, 11.543], [2.096, 7.242, 5.164], [6.136, 8.044, 7.685], [7.091, 1.838, 5.431], [2.277, 3.242, 13.102], [9.135, 4.276, 6.781], [0.604, 6.722, 5.652], [6.324, 7.329, 6.222], [3.176, 3.6, 8.416], [1.176, 1.311, 11.758], [8.223, 9.783, 15.834], [6.159, 4.108, 10.764], [7.843, 4.937, 8.799], [9.776, 2.42, 5.286], [7.231, 8.092, 10.069], [1.708, 8.274, 9.15], [1.421, 3.504, 6.451], [3.222, 7.095, 7.487], [7.318, 2.292, 9.545], [3.409, 7.758, 6.009], [8.639, 8.682, 7.616], [9.414, 4.368, 12.47], [4.869, 7.239, 5.5], [3.41, 8.708, 13.487], [10.0, 7.893, 5.387], [8.78, 8.806, 5.968], [1.373, 0.251, 9.504], [7.026, 10.352, 8.823], [7.071, 7.072, 12.472], [2.288, 2.527, 11.693], [5.024, 4.515, 13.033], [1.641, 3.372, 10.464], [5.224, 0.85, 6.84], [3.758, 9.966, 8.526], [7.841, 7.375, 17.113], [3.734, 4.914, 10.699], [0.204, 5.249, 5.031], [0.657, 6.54, 7.269], [2.509, 9.622, 9.546], [5.748, 2.313, 6.319], [8.033, 1.86, 15.826], [2.989, 2.124, 19.034], [2.562, 4.184, 17.664], [7.169, 2.236, 22.875], [8.026, 4.577, 13.393], [4.208, 7.656, 18.797], [4.182, 3.815, 18.786], [1.21, 5.664, 17.102], [0.016, 3.972, 17.25], [-0.321, 0.81, 16.98], [1.919, 5.74, 22.869], [9.167, 7.501, 18.678], [9.61, 2.238, 22.818], [3.179, 0.947, 16.851], [7.171, 5.734, 22.87], [1.912, 9.239, 22.873], [9.564, 7.491, 20.862], [8.315, 7.487, 22.448], [6.397, 5.795, 15.263], [5.728, 9.235, 21.348], [0.278, 2.169, 19.21], [8.316, 0.484, 22.45], [2.38, 7.088, 18.14], [6.842, 3.982, 21.059], [5.315, 7.444, 17.204], [5.423, 9.247, 19.192], [3.062, 0.487, 22.448], [4.315, 0.486, 20.864], [6.844, 0.483, 21.062], [6.607, 5.794, 17.401], [4.315, 7.485, 20.861], [3.063, 7.488, 22.445], [3.065, 3.988, 22.45], [9.393, 0.487, 18.809], [5.999, 0.561, 17.471], [2.931, 9.352, 18.587], [0.479, 5.74, 21.342], [6.633, 9.156, 16.901], [5.174, 5.702, 19.121], [5.729, 5.734, 21.347], [6.843, 7.487, 21.06], [4.315, 3.986, 20.865], [9.566, 0.487, 20.862], [8.23, 9.387, 18.671], [9.612, 5.739, 22.815], [1.527, 2.335, 17.552], [5.331, 3.868, 17.112], [0.076, 5.713, 19.214], [1.593, 7.491, 21.054], [1.594, 0.49, 21.057], [1.836, 9.066, 16.311], [5.728, 2.233, 21.348], [6.803, 2.41, 17.341], [0.476, 9.24, 21.343], [5.177, 9.536, 15.596], [4.236, 0.513, 18.621], [9.607, 9.24, 22.818], [0.479, 2.239, 21.345], [1.918, 2.239, 22.874], [4.705, 7.418, 11.336], [7.886, 4.192, 17.183], [7.998, 5.801, 19.05], [5.52, 2.304, 19.203], [4.354, 9.235, 22.816], [8.316, 3.984, 22.446], [4.36, 2.235, 22.822], [4.361, 5.739, 22.821], [7.164, 9.236, 22.881], [1.594, 3.989, 21.059], [1.362, 2.639, 15.564], [9.234, 4.118, 18.779], [9.565, 3.985, 20.86], [3.286, 9.989, 15.335], [0.972, 1.93, 14.025], [10.203, 5.717, 12.293], [9.198, 3.791, 15.333], [3.984, 2.464, 11.366], [0.149, 7.525, 17.303], [8.221, 2.145, 18.762], [1.767, 5.705, 15.34], [0.411, 9.231, 19.044], [0.725, 9.278, 13.702], [9.389, 7.542, 11.477], [3.395, 4.02, 15.106], [1.682, 5.532, 13.179], [5.356, 0.769, 10.478], [6.555, 5.559, 13.577], [2.328, 0.644, 14.054]]}, "run_times": ["melt and quench of 2 cells with the learned potential PET-MAD, 64 runs (159 atoms): 2,550 to 6,234 s each on 4 vCPUs (AMD EPYC, Intel Xeon).", "r²SCAN relaxation, 128 runs (159 atoms): 99 to 938 s each on 16 vCPUs (AMD EPYC, Intel Xeon).", "HSE06 single point, 4 runs (159 atoms): 542 to 815 s each on 16 vCPUs (AMD EPYC, Intel Xeon)."]}